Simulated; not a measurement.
{"material": "amorphous SiO₂/largely crystalline HfO₂ with an oxide layer of 50% U and 50% Zr", "family": "dipole layers between amorphous silica and largely crystalline hafnia", "design": {"dopant": "U", "codopant": "Zr", "share": 50}, "added_cations_1e14_per_cm2": {"U": 3.63, "Zr": 3.63}, "method": "Learned potentials made this structure. NEP89 quenched the two films, and PET-MAD relaxed them, and then, with every mass set to 25 u, melted the middle of the stack at 5000 K, held it at 3200 K for 4.5 ps, cooled it to 1400 K in 9 ps and then to 100 K, and relaxed it. r²SCAN at 500 eV (PAW, Γ point, dipole correction) then relaxed it for up to 12 steps, towards 0.12 eV/Å. Atoms tagged 0 stayed where the potentials put them, and those tagged 2 moved as one body. The undoped stacks' and crystalline oxides' values were calculated beforehand in the DFT code, with the same PAW files. A threshold shift is the vacuum step of a blank, which is the same stack with a layer of HfO₂, less this stack's.", "check_against_measurements": "This method missed its check: for six elements, differences between mean shifts were 0.32 V off, where 0.25 was allowed and predicting no change gives 0.44. That supports a large change's direction, and not its size. The other quantities are unchecked. No measured shift was compared for U. No measured shift was compared for Zr.", "limits": "There is no silicon channel, gate metal or fixed charge, and the layer was put at the interface by hand. The potentials have no explicit long-range electrostatics. PET-MAD's energies favour large dipoles more than r²SCAN's do, so it probably exaggerates differences between layers. The slab's free faces can set its gap. The melt's height is fixed by an assumed volume for each oxide, which the added thickness mostly repeats.", "note": "This is one small glass. Its step scatters from glass to glass by 0.6 to 1.2 V, depending on the layer, so only the mean of many is a prediction. A state's shares are as the DFT code divides it among the atoms, and another division would give other shares.", "zero_of_the_shifts": "The blank only adds HfO₂ to HfO₂, which should shift nothing, yet its vacuum step lies 0.26 ± 0.05 V from that of the stack with no layer, for an unknown cause. So the zero of these shifts is unsure by about that much, and those from the blank were mostly more negative than the measured ones. This layer's mean shift is negative from the blank and positive from the stack with no layer, so the calculation doesn't show which way it moves a threshold.", "threshold_shift_of_all_cells_V": {"mean": -0.184, "standard_error": 0.067, "cells": 123, "mean_from_the_stack_with_no_layer": 0.084}, "r2SCAN": {"vacuum_step_hafnia_less_silica_eV": -1.302, "slab_gap_eV": 1.758, "highest_filled_state_shares": {"O": 0.95, "Si": 0.0, "Hf": 0.05, "Zr": 0.0, "U": 0.0}, "lowest_empty_state_shares": {"O": 0.09, "Si": 0.0, "Hf": 0.0, "Zr": 0.0, "U": 0.91}, "threshold_shift_V": 0.157, "largest_force_left_eV_per_angstrom": 0.098, "dopants": {"U": {"effective_coordination_number": 4.26, "oxygen_bond_angstrom": 1.99, "share_of_its_oxygens_on_Si": 0.18, "share_of_its_oxygens_on_Hf": 0.41}, "Zr": {"effective_coordination_number": 5.52, "oxygen_bond_angstrom": 2.095, "share_of_its_oxygens_on_Si": 0.25, "share_of_its_oxygens_on_Hf": 0.6}}, "Si_O_Si_bridges": 44, "oxygens_on_one_Si": 8, "O_O_bonds": 0}, "structure_from_the_learned_potentials": {"cell_angstrom": [10.5, 10.5, 30.0], "elements": "O O O O O O O O O Si O O Si Si O Si Si Si O O O O O O O Si O O O O O Si O O O O O O O O O O Si Si Si O Si O O O Si O O O Si Si O O Si Si Si O Si O Si Si O O Si O Si Si O Hf O O Hf Hf Hf O O Hf Hf O O O O Hf O O O O Hf Hf Hf Hf Hf O O O O Hf Hf O O O Hf O Hf O O O Hf Hf O O Hf O O Hf O Hf O O O Hf Hf O O O O O O Hf O O O O O O O O O O O O O O O Zr O O U O O Zr O O U O O O O U O U O O Zr Zr O O", "tags": "0110111011010100010100100010011100100001110011011111110100010000010011112111221212211112112211111122211222221222112122222212122111112212221211111111111111111111111111111111", "positions_angstrom": [[2.528, 2.356, 7.902], [2.68, 8.116, 11.182], [9.616, 0.855, 10.471], [9.384, 2.866, 5.629], [3.134, 3.19, 11.576], [0.829, 4.537, 11.574], [4.733, 5.175, 15.388], [5.701, 1.542, 8.287], [3.076, 0.439, 11.252], [1.525, 7.889, 10.073], [9.777, 0.232, 5.899], [0.446, 6.864, 10.77], [1.121, 2.605, 8.676], [1.638, 2.38, 14.518], [4.651, 5.591, 5.359], [5.046, 5.304, 8.513], [5.757, 1.38, 6.674], [9.922, 9.882, 9.88], [10.267, 6.33, 7.714], [8.529, 2.57, 12.26], [6.161, 8.542, 8.017], [0.676, 4.146, 8.519], [4.202, 9.403, 12.936], [8.3, 8.687, 6.347], [2.06, 7.514, 8.5], [2.782, 2.344, 6.283], [5.115, 8.484, 19.282], [6.246, 7.569, 5.574], [6.214, 5.723, 7.482], [9.138, 8.865, 10.841], [0.951, 9.403, 9.912], [10.096, 5.535, 11.264], [2.756, 3.814, 5.595], [6.211, 10.37, 6.2], [7.579, 2.35, 9.884], [10.495, 1.789, 7.834], [9.468, 9.701, 8.353], [2.093, 6.323, 6.19], [4.251, 1.66, 6.061], [4.629, 9.258, 10.095], [1.192, 2.282, 10.238], [6.763, 8.092, 10.637], [6.706, 8.83, 6.52], [8.045, 3.649, 6.215], [3.66, 9.399, 11.405], [7.36, 0.178, 11.507], [3.29, 5.213, 6.178], [0.392, 2.418, 15.525], [1.107, 2.342, 12.97], [4.902, 6.644, 9.434], [3.927, 1.755, 11.643], [5.556, 4.03, 9.349], [7.778, 8.585, 13.059], [0.169, 0.24, 17.135], [1.117, 7.121, 7.229], [8.255, 1.489, 11.084], [1.428, 1.684, 5.634], [7.371, 4.934, 5.387], [9.78, 4.975, 8.481], [1.5, 3.098, 11.601], [6.162, 5.963, 5.876], [6.855, 2.518, 6.239], [9.676, 9.382, 6.782], [8.59, 4.231, 7.655], [10.389, 1.69, 6.203], [5.616, 8.12, 9.498], [3.717, 4.89, 7.708], [0.492, 8.458, 6.537], [7.7, 9.061, 11.535], [9.207, 5.182, 9.955], [6.02, 2.5, 9.529], [8.133, 3.941, 13.088], [3.715, 9.047, 24.641], [3.356, 4.06, 19.55], [0.222, 0.557, 20.83], [3.944, 5.565, 20.744], [1.966, 2.646, 24.211], [1.966, 7.895, 24.208], [0.188, 4.398, 19.225], [7.218, 6.606, 24.577], [3.658, 2.695, 21.055], [3.715, 5.231, 23.11], [5.466, 7.894, 24.209], [9.324, 8.12, 15.653], [8.915, 8.107, 18.618], [3.628, 1.53, 18.736], [7.183, 5.494, 20.961], [0.219, 10.482, 23.11], [6.018, 5.897, 18.679], [5.058, 2.138, 15.556], [0.214, 3.797, 24.634], [5.464, 9.362, 22.821], [2.203, 1.222, 20.492], [5.39, 1.648, 20.584], [5.569, 6.819, 20.461], [5.178, 2.376, 17.52], [9.793, 6.726, 17.024], [3.922, 0.117, 20.945], [0.217, 6.607, 24.577], [3.717, 1.357, 24.583], [1.966, 4.111, 22.819], [7.204, 9.364, 19.058], [3.947, 9.979, 18.492], [8.968, 9.366, 22.817], [1.968, 1.384, 22.629], [8.969, 6.636, 22.623], [8.966, 2.644, 24.204], [0.217, 9.049, 24.635], [8.793, 1.421, 20.535], [7.213, 3.795, 24.63], [5.462, 1.382, 22.623], [7.217, 1.356, 24.574], [9.068, 6.955, 20.528], [0.068, 9.412, 19.075], [5.466, 6.634, 22.625], [0.69, 8.227, 17.501], [5.464, 2.645, 24.204], [8.965, 4.114, 22.816], [8.971, 1.386, 22.621], [0.215, 5.23, 23.109], [1.968, 6.633, 22.625], [7.216, 10.479, 23.108], [7.281, 8.017, 20.602], [3.716, 3.798, 24.636], [5.862, 0.608, 18.663], [7.215, 5.231, 23.108], [3.716, 10.48, 23.114], [10.479, 5.315, 20.948], [8.552, 3.726, 14.638], [3.866, 6.969, 16.984], [9.521, 10.318, 14.602], [1.504, 2.984, 19.764], [1.969, 9.359, 22.817], [8.967, 7.897, 24.205], [7.127, 0.206, 20.943], [3.716, 6.606, 24.58], [0.216, 1.356, 24.58], [5.463, 4.112, 22.814], [2.319, 0.915, 14.813], [7.216, 9.047, 24.634], [7.237, 2.732, 20.752], [9.188, 2.933, 19.152], [3.763, 3.847, 17.513], [1.862, 5.216, 18.445], [6.31, 0.004, 14.567], [1.62, 8.708, 14.505], [2.666, 3.656, 14.752], [5.24, 1.889, 10.778], [9.018, 5.66, 18.902], [7.339, 4.214, 19.323], [0.029, 8.24, 20.638], [6.045, 7.798, 14.986], [5.843, 6.79, 16.657], [0.948, 6.067, 16.008], [8.838, 0.108, 19.026], [4.256, 0.081, 14.569], [8.991, 5.236, 12.456], [6.493, 4.071, 13.139], [7.757, 9.3, 15.026], [2.054, 10.029, 19.172], [3.887, 9.974, 16.531], [6.852, 8.889, 17.115], [8.089, 1.188, 16.255], [9.008, 2.758, 16.461], [7.716, 6.266, 16.513], [0.769, 9.696, 15.72], [4.368, 1.722, 13.203], [9.896, 4.368, 17.068], [2.697, 5.324, 16.428], [4.85, 3.587, 14.212], [5.377, 3.392, 19.374], [7.007, 3.369, 17.424]]}, "structure_after_r2SCAN": {"cell_angstrom": [10.5, 10.5, 30.0], "elements": "O O O O O O O O O Si O O Si Si O Si Si Si O O O O O O O Si O O O O O Si O O O O O O O O O O Si Si Si O Si O O O Si O O O Si Si O O Si Si Si O Si O Si Si O O Si O Si Si O Hf O O Hf Hf Hf O O Hf Hf O O O O Hf O O O O Hf Hf Hf Hf Hf O O O O Hf Hf O O O Hf O Hf O O O Hf Hf O O Hf O O Hf O Hf O O O Hf Hf O O O O O O Hf O O O O O O O O O O O O O O O Zr O O U O O Zr O O U O O O O U O U O O Zr Zr O O", "tags": "0110111011010100010100100010011100100001110011011111110100010000010011112111221212211112112211111122211222221222112122222212122111112212221211111111111111111111111111111111", "positions_angstrom": [[2.528, 2.356, 7.902], [2.739, 8.111, 11.188], [9.697, 0.826, 10.429], [9.384, 2.866, 5.629], [3.26, 3.14, 11.53], [0.966, 4.498, 11.552], [5.066, 5.031, 15.388], [5.701, 1.542, 8.287], [3.157, 0.404, 11.289], [1.584, 7.879, 10.078], [9.777, 0.232, 5.899], [0.532, 6.841, 10.792], [1.121, 2.605, 8.676], [1.925, 2.235, 14.476], [4.651, 5.591, 5.359], [5.046, 5.304, 8.513], [5.757, 1.38, 6.674], [9.987, 9.853, 9.856], [10.267, 6.33, 7.714], [8.719, 2.52, 12.195], [6.161, 8.542, 8.017], [0.676, 4.146, 8.519], [4.396, 9.333, 12.89], [8.3, 8.687, 6.347], [2.06, 7.514, 8.5], [2.782, 2.344, 6.283], [5.546, 8.255, 19.222], [6.246, 7.569, 5.574], [6.214, 5.723, 7.482], [9.208, 8.816, 10.795], [1.016, 9.393, 9.901], [10.222, 5.49, 11.27], [2.756, 3.814, 5.595], [6.211, 10.37, 6.2], [7.644, 2.334, 9.852], [10.495, 1.789, 7.834], [9.468, 9.701, 8.353], [2.093, 6.323, 6.19], [4.251, 1.66, 6.061], [4.673, 9.254, 10.067], [1.249, 2.257, 10.23], [6.805, 8.078, 10.623], [6.706, 8.83, 6.52], [8.045, 3.649, 6.215], [3.747, 9.368, 11.4], [7.457, 0.15, 11.483], [3.29, 5.213, 6.178], [0.676, 2.232, 15.486], [1.318, 2.283, 12.963], [4.913, 6.636, 9.445], [4.042, 1.709, 11.629], [5.581, 4.023, 9.34], [7.935, 8.525, 13.009], [0.487, 0.044, 17.033], [1.117, 7.121, 7.229], [8.343, 1.462, 11.033], [1.428, 1.684, 5.634], [7.371, 4.934, 5.387], [9.78, 4.975, 8.481], [1.63, 3.055, 11.58], [6.162, 5.963, 5.876], [6.855, 2.518, 6.239], [9.676, 9.382, 6.782], [8.59, 4.231, 7.655], [10.389, 1.69, 6.203], [5.648, 8.102, 9.492], [3.717, 4.89, 7.708], [0.492, 8.458, 6.537], [7.78, 9.032, 11.492], [9.275, 5.166, 9.988], [6.077, 2.499, 9.512], [8.36, 3.846, 13.089], [4.156, 8.797, 24.569], [3.77, 3.839, 19.507], [0.641, 0.323, 20.741], [4.384, 5.329, 20.686], [2.407, 2.396, 24.139], [2.408, 7.645, 24.136], [0.596, 4.169, 19.151], [7.659, 6.356, 24.505], [4.081, 2.458, 20.983], [4.156, 4.981, 23.038], [5.907, 7.644, 24.137], [9.673, 7.956, 15.595], [9.308, 7.897, 18.546], [4.007, 1.308, 18.651], [7.605, 5.26, 20.889], [0.661, 10.232, 23.038], [6.432, 5.683, 18.622], [5.386, 1.972, 15.49], [0.655, 3.547, 24.562], [5.906, 9.112, 22.749], [2.621, 0.996, 20.418], [5.819, 1.419, 20.529], [5.993, 6.603, 20.413], [5.546, 2.157, 17.463], [10.127, 6.53, 16.951], [4.349, -0.115, 20.851], [0.658, 6.357, 24.505], [4.159, 1.107, 24.511], [2.408, 3.861, 22.747], [7.613, 9.15, 19.035], [4.35, 9.75, 18.429], [9.41, 9.116, 22.745], [2.41, 1.134, 22.557], [9.411, 6.386, 22.551], [9.407, 2.394, 24.132], [0.658, 8.799, 24.563], [9.222, 1.197, 20.468], [7.654, 3.545, 24.558], [5.904, 1.132, 22.551], [7.658, 1.106, 24.502], [9.503, 6.73, 20.471], [0.476, 9.205, 18.999], [5.907, 6.384, 22.553], [1.071, 8.048, 17.388], [5.906, 2.395, 24.132], [9.407, 3.864, 22.744], [9.413, 1.136, 22.549], [0.657, 4.98, 23.037], [2.41, 6.383, 22.553], [7.658, 10.229, 23.036], [7.711, 7.786, 20.557], [4.157, 3.548, 24.564], [6.252, 0.384, 18.607], [7.656, 4.981, 23.036], [4.157, 10.23, 23.042], [10.898, 5.075, 20.869], [8.811, 3.516, 14.617], [4.242, 6.803, 16.993], [9.817, 10.115, 14.473], [1.908, 2.767, 19.711], [2.41, 9.109, 22.745], [9.409, 7.647, 24.133], [7.561, -0.028, 20.87], [4.157, 6.356, 24.508], [0.658, 1.106, 24.508], [5.905, 3.862, 22.742], [2.586, 0.754, 14.758], [7.658, 8.797, 24.562], [7.658, 2.501, 20.688], [9.593, 2.714, 19.086], [4.168, 3.652, 17.467], [2.265, 5.01, 18.4], [6.613, -0.166, 14.505], [1.883, 8.504, 14.394], [2.956, 3.493, 14.76], [5.352, 1.842, 10.769], [9.425, 5.449, 18.836], [7.741, 3.99, 19.273], [0.467, 8.008, 20.538], [6.41, 7.594, 14.968], [6.212, 6.599, 16.638], [1.293, 5.869, 15.982], [9.238, -0.101, 18.954], [4.568, -0.008, 14.524], [9.179, 5.177, 12.51], [6.732, 3.981, 13.141], [8.074, 9.156, 14.984], [2.455, 9.812, 19.082], [4.254, 9.82, 16.454], [7.244, 8.7, 17.047], [8.388, 0.972, 16.158], [9.33, 2.538, 16.414], [8.063, 6.029, 16.442], [1.074, 9.491, 15.624], [4.546, 1.657, 13.169], [10.235, 4.144, 17.005], [3.055, 5.161, 16.423], [5.117, 3.46, 14.191], [5.787, 3.158, 19.307], [7.396, 3.15, 17.357]]}, "run_times": ["melt and quench of 2 cells with the learned potential PET-MAD, 64 runs (172 atoms): 4,223 to 6,069 s each on 4 vCPUs (AMD EPYC).", "r²SCAN relaxation, 127 runs (172 atoms): 439 to 5,403 s each on 16 vCPUs (AMD EPYC, Intel Xeon).", "HSE06 single point, 4 runs (172 atoms): 706 to 1,193 s each on 16 vCPUs (AMD EPYC, Intel Xeon)."]}